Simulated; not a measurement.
{"property": "core-level binding energies and their shifts (XPS)", "surface": "bare Ru(0001)", "species": "What this step leaves on the surface.", "step": "Dissociative adsorption, on bare Ru(0001): WF₆ dissociates at its bond to F", "equation": "WF₆ → WF₅* + F*", "notation": "A star marks what is bound to the surface.", "molecules": ["WF₆, tungsten hexafluoride"], "structure_from": "r²SCAN+rVV10 in our DFT code relaxed it, after a search with a learned potential. In that functional the step's energy is -1.63 eV, where a negative one is downhill. That doesn't show that the step occurs, and the product may have lower forms.", "series": ["Core levels after a step on several surfaces: WF₆ dissociates at its bond to F, changing the surface", "Core levels after a step on bare Ru(0001): MF₆ dissociates at its bond to F, changing the central atom M", "Core levels after a step on bare Ru(0001): WL₆ dissociates at its bond to L, changing the ligand L", "Core levels after a step on bare Ru(0001): WF₆ loses one F after another, the first as it arrives from the gas, changing the number of ligands already lost"], "slab": "The slab was cut from the bulk crystal, with 4 atomic layers. The lowest 2 are held at the bulk's places. Here its cell has 64 Ru, W and 6 F in all, on 1.01 nm², which makes 0.99 of the added species per nm².", "definition": "A binding energy is the energy that takes one electron out of that atom's core shell, with the other electrons relaxed and the nuclei held, as in the main line of an X-ray photoelectron spectrum (XPS). It counts from the Fermi level. For a shift from a gas, the clean face's work function is added. A shift is this line less the other, so that a positive one is a higher binding energy. Its initial-state part is the change in the depth of the shell's Kohn–Sham level without a hole, and its final-state part is the rest, which is negative where the hole is better screened. Satellites, multiplets and vibrations are left out.", "method": "Plane-wave PAW DFT in VASP 6.6.1, in r²SCAN, RPBE and PBEsol, all on that one structure, with a cutoff of 450 eV, real-space projectors, Gaussian smearing of 0.15 eV, a shifted 3×3 mesh, and the Coulomb kernel cut off across the vacuum. The PAW files are Ru, W_sv_GW and F. Each energy is the difference of two self-consistent total energies, with and without the hole (ΔSCF). The hole is spherical and has no spin, and the rest of the core is frozen. The runs have no spin. The electron goes to the Fermi level. Our own classical correction, for a charge and its mirror image with the calculated dipole, takes out the repulsion of the hole's periodic images. Charges are Bader's, from critic2, and count the hole's own. They're only a rough guide to a shift, since a hole makes its atom's basin swell, and the border between two atoms of one element moves easily. So a species' gain of Bader electrons overstates what the hole draws from the slab, most of all where its atom is bonded to the surface. A bond here is a distance within about 0.4 Å of the sum of two covalent radii.", "scale": "The calculation gives only differences, so each functional is made to match one measured line of each element, which no shift depends on: W 4f7/2 at 31.4 eV from the Fermi level in tungsten (as given by the X-Ray Data Booklet); F 1s at 694.31 eV in HF gas (as given by Beach, 1985); Ru 3d5/2 at 280 eV from the Fermi level in ruthenium (as given by the X-Ray Data Booklet).", "known_errors": "Our lab check was on faces of metals, clean and with atoms or small molecules. r²SCAN missed 19 measured shifts of the substrate's own top atoms by 0.07 eV on average, or 20% of their mean size (RPBE by 0.06 eV and PBEsol by 0.06 eV), and by 0.1 at most, and had the right sign in 15 of the 15 of 0.2 eV or more. It missed 34 binding energies by 0.20 eV on average, or 0.05% (RPBE by 0.26 eV and PBEsol by 0.27 eV), and by 0.7 at most. In a change of those from one species or surface to another it missed by 0.29 eV, or 23% of the changes' mean size. That met our own marks. It had no case like this one, with such a species on this sort of substrate, so these values' errors may be larger. A transition metal's own line in a compound is less sure: r²SCAN missed 6 measured shifts of Ti, Cr, Fe and Co between gases by 0.45 eV on average, or 18% (HSE06 by 0.30 eV). The scale of W is set in a metallic crystal, and carries over to other materials less well. On such scales r²SCAN's binding energies of gases were off from measurements by -0.1 to +0.1 eV for Sn, -1.2 to -0.3 eV for Ti, -1.1 to -0.3 eV for Cr, +0.3 to +0.4 eV for Fe and +0.2 to +0.9 eV for Co (at most 0.3%), and no other element was tested. A distance between such a line and another element's has that error too, and shifts between like compounds should be surer. On the molecules by which we chose the PAW files, r²SCAN's shifts differed on average from those of all-electron PySCF, whose whole core relaxes, by 0.07 eV for W (1%; 4 molecules; 0.03 eV in the final-state part alone), 0.03 eV for F (3%; 8 molecules; 0.01 eV in the final-state part alone) and 0.34 eV for Ru (5%; 3 molecules; 0.07 eV in the final-state part alone). In tests on Al, Cu or Ru, a line moved by 0.02 eV on average and 0.07 at most with the holes twice as far apart, at the same coverage (6 holes, in PBEsol); by 0.01 eV on average and 0.02 at most with a finer k-mesh (6 holes, in PBEsol); by 0.04 eV on average and 0.14 at most with a cutoff of 600 eV and exact projectors (6 holes, in r²SCAN). At the top of a tall species the holes' distance moved one by 0.11 eV. No thicker slab of a metal was tested. No shift of a surface species from a free molecule was checked against measurements, and such a one also has the error of the face's vacuum level. The lines are for this coverage, and include the field of the species in the other cells. In three PBEsol tests outside metals, a quarter of the coverage moved a line by 0.14 to 0.37 eV, or 14 to 27% of the species' change to the vacuum level. A line also depends on its structure: bonds 0.02 Å shorter moved one molecule's Hf 4f by 0.22 eV.", "substrate": {"about": "Its own lines are of a hole in a supercell of 96 atoms of the bulk crystal, at the slab's calculated lattice. The scales' crystals have lattices of their own, so even a pure metal's line can differ a little from the one that sets its scale.", "binding_energy_eV": {"Ru 3d5/2": {"r²SCAN": 279.99, "RPBE": 280.0, "PBEsol": 279.99}}, "clean_face's_work_function_eV": {"r²SCAN": 5.05, "RPBE": 4.87, "PBEsol": 5.17}, "work_function_with_the_species_in_r²SCAN_eV": 5.58}, "lines": [{"line": "W 4f7/2", "atom": "W1", "which_is": "W in F5W, bonded to 5 F, and to Ru of the surface", "atoms_like_it_with_itself": 1, "bond_lengths_ang": {"F": [1.85, 1.97, 1.98, 2.02, 2.04], "surface Ru": [2.3]}, "height_over_the_clean_face's_outermost_heavy_atom_ang": 2.2, "binding_energy_eV": {"r²SCAN": 33.65, "RPBE": 33.54, "PBEsol": 33.51}, "shifts": [{"from": "free WF6's W bonded to 6 F", "eV": {"r²SCAN": -7.17, "RPBE": -6.77, "PBEsol": -6.49}, "initial-state_part_in_r²SCAN_eV": -2.91, "final-state_part_in_r²SCAN_eV": -4.26}], "in_r²SCAN": {"bader_charge_without_and_with_the_hole_e": [2.38, 2.01], "species'_gain_of_bader_electrons_with_the_hole": 1.19, "correction_for_the_hole's_images_already_included_eV": 0.0}}, {"line": "F 1s", "atom": "F2", "which_is": "F, bonded to 3 Ru of the surface", "atoms_like_it_with_itself": 1, "bond_lengths_ang": {"surface Ru": [2.22, 2.25, 2.27]}, "height_over_the_clean_face's_outermost_heavy_atom_ang": 1.6, "binding_energy_eV": {"r²SCAN": 683.12, "RPBE": 683.15, "PBEsol": 683.27}, "shifts": [{"from": "free WF6's F bonded to W", "eV": {"r²SCAN": -5.23, "RPBE": -5.12, "PBEsol": -4.89}, "initial-state_part_in_r²SCAN_eV": -1.7, "final-state_part_in_r²SCAN_eV": -3.53}], "in_r²SCAN": {"bader_charge_without_and_with_the_hole_e": [-0.65, -0.04], "species'_gain_of_bader_electrons_with_the_hole": 0.45, "correction_for_the_hole's_images_already_included_eV": -0.01}}, {"line": "F 1s", "atom": "F3", "which_is": "F in F5W, bonded to W, and to Ru of the surface", "atoms_like_it_with_itself": 2, "bond_lengths_ang": {"W": [2.04], "surface Ru": [2.27]}, "height_over_the_clean_face's_outermost_heavy_atom_ang": 2.2, "binding_energy_eV": {"r²SCAN": 683.62, "RPBE": 683.61, "PBEsol": 683.72}, "shifts": [{"from": "free WF6's F bonded to W", "eV": {"r²SCAN": -4.72, "RPBE": -4.66, "PBEsol": -4.45}, "initial-state_part_in_r²SCAN_eV": -1.8, "final-state_part_in_r²SCAN_eV": -2.92}], "in_r²SCAN": {"bader_charge_without_and_with_the_hole_e": [-0.68, -0.03], "species'_gain_of_bader_electrons_with_the_hole": 0.6, "correction_for_the_hole's_images_already_included_eV": -0.01}}, {"line": "F 1s", "atom": "F4", "which_is": "F in F5W, bonded to W, and to Ru of the surface", "atoms_like_it_with_itself": 2, "bond_lengths_ang": {"W": [1.97], "surface Ru": [2.21]}, "height_over_the_clean_face's_outermost_heavy_atom_ang": 2.2, "binding_energy_eV": {"r²SCAN": 684.41, "RPBE": 684.39, "PBEsol": 684.49}, "shifts": [{"from": "free WF6's F bonded to W", "eV": {"r²SCAN": -3.94, "RPBE": -3.88, "PBEsol": -3.67}, "initial-state_part_in_r²SCAN_eV": -1.03, "final-state_part_in_r²SCAN_eV": -2.91}], "in_r²SCAN": {"bader_charge_without_and_with_the_hole_e": [-0.65, -0.02], "species'_gain_of_bader_electrons_with_the_hole": 0.65, "correction_for_the_hole's_images_already_included_eV": -0.01}}, {"line": "F 1s", "atom": "F5", "which_is": "F in F5W, bonded to W", "atoms_like_it_with_itself": 1, "bond_lengths_ang": {"W": [1.85]}, "height_over_the_clean_face's_outermost_heavy_atom_ang": 3.5, "binding_energy_eV": {"r²SCAN": 684.31, "RPBE": 684.37, "PBEsol": 684.41}, "shifts": [{"from": "free WF6's F bonded to W", "eV": {"r²SCAN": -4.04, "RPBE": -3.9, "PBEsol": -3.76}, "initial-state_part_in_r²SCAN_eV": -1.4, "final-state_part_in_r²SCAN_eV": -2.64}], "in_r²SCAN": {"bader_charge_without_and_with_the_hole_e": [-0.59, 0.03], "species'_gain_of_bader_electrons_with_the_hole": 0.8, "correction_for_the_hole's_images_already_included_eV": -0.07}}, {"line": "Ru 3d5/2", "atom": "Ru6", "which_is": "surface Ru bonded to 9 Ru, and to F of the species", "atoms_like_it_with_itself": 7, "bond_lengths_ang": {"Ru": "2.56 to 2.79", "species F": [2.18]}, "height_over_the_clean_face's_outermost_heavy_atom_ang": 0.0, "binding_energy_eV": {"r²SCAN": 279.76, "RPBE": 279.76, "PBEsol": 279.79}, "shifts": [{"from": "the substrate's own line", "eV": {"r²SCAN": -0.24, "RPBE": -0.23, "PBEsol": -0.2}, "initial-state_part_in_r²SCAN_eV": -0.17, "final-state_part_in_r²SCAN_eV": -0.07}], "in_r²SCAN": {"bader_charge_without_and_with_the_hole_e": [0.15, -0.14], "range_of_the_like_atoms'_initial-state_shifts_from_this_one_eV": [-0.02, 0.05], "correction_for_the_hole's_images_already_included_eV": 0.0}}, {"line": "Ru 3d5/2", "atom": "Ru7", "which_is": "surface Ru bonded to 9 Ru, and to W of the species", "atoms_like_it_with_itself": 1, "bond_lengths_ang": {"Ru": "2.60 to 2.80", "species W": [2.3]}, "height_over_the_clean_face's_outermost_heavy_atom_ang": 0.0, "binding_energy_eV": {"r²SCAN": 279.83, "RPBE": 279.81, "PBEsol": 279.79}, "shifts": [{"from": "the substrate's own line", "eV": {"r²SCAN": -0.17, "RPBE": -0.18, "PBEsol": -0.2}, "initial-state_part_in_r²SCAN_eV": -0.38, "final-state_part_in_r²SCAN_eV": 0.21}], "in_r²SCAN": {"bader_charge_without_and_with_the_hole_e": [-0.2, -0.49], "correction_for_the_hole's_images_already_included_eV": 0.0}}], "agreement_of_the_functionals": {"shifts_whose_sign_they_agree_on": 7, "shifts_whose_sign_they_disagree_on": 0, "their_mean_span": "0.27 eV, or 7% of the shifts' mean size"}, "clean_face's_top_atoms'_binding_energies_in_r²SCAN_eV": ["Ru bonded to 9 Ru, 0.0 Å deep: 279.65", "Ru bonded to 12 Ru, 2.0 Å deep: 280.16"], "structure": {"about": "In Å, with z along the outward normal. The atoms with lines are numbered, and the rest of the species and the slab's nearest atoms follow.", "cell_ang": [[10.788, 0.0, 0.0], [-5.394, 9.343, 0.0], [0.0, 0.0, 20.0]], "atoms": ["W1 0.00 0.00 0.00", "F2 4.80 1.23 -0.56", "F3 -1.53 1.34 -0.01", "F4 0.78 1.81 0.02", "F5 -1.15 -0.65 1.29", "Ru6 2.17 -0.33 -2.19", "Ru7 -0.62 -0.35 -2.19", "F 1.97 -0.21 -0.02", "F 0.41 -1.98 0.02", "Ru 0.80 2.07 -2.17", "Ru 3.53 2.03 -2.21", "Ru 4.84 -0.30 -2.21", "Ru -1.91 2.01 -2.15", "Ru 6.16 2.01 -2.20", "Ru 0.77 -2.66 -2.15", "Ru 2.13 -1.88 -4.23", "Ru 3.48 0.46 -4.26", "Ru -1.92 0.47 -4.29", "Ru -0.56 -1.89 -4.29", "Ru 0.79 0.47 -4.26", "Ru -3.25 -0.35 -2.21", "Ru -1.93 -2.66 -2.21", "Ru 3.50 -2.68 -2.20", "Ru -0.57 -4.96 -2.20"]}, "run_times": ["the ground state of a slab in VASP, in PBEsol and then RPBE and then r²SCAN (71 atoms): 1,760 s on 16 vCPUs (AMD EPYC).", "a core hole of a slab in VASP, in PBEsol and then RPBE and then r²SCAN, 7 runs (71 atoms): 1,088 to 2,321 s each on 16 vCPUs (AMD EPYC, Intel Xeon)."]}